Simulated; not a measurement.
{"formula": "CoNi6Cu2", "space_group": "P-6m2", "property": "optical response and colour of a metal", "method": {"name": "r²SCAN", "program": "dft", "known_error": "In our tests on 21 metals, its reflectance near 633 nm missed the measured one by 4 percentage points in the median, but by 19 to 28 in copper, TiN and AuAl₂, and in an earlier test by 38 in VN."}, "notes": ["The spectrum is that of independent particles, without local fields or spin–orbit coupling. The free electrons' damping isn't calculated, but taken as 0.1 eV. The transitions between bands are smeared by 0.1 eV, and their lifetimes, which would smooth peaks and dips, are left out.", "A reflectance is a flat surface's at normal incidence, and the colour is that of its mirror reflection in daylight. They and ε are means over polarisations. The film is free-standing and has that mean ε, and the sunlight is AM1.5G. The sphere is far smaller than the wavelength, and a value for a range is a mean over photon energy.", "r²SCAN puts the filled d bands of Cu too high, so any transitions from them begin too low, in a true metal by some tenths of an eV. These are the figures of the magnetic order that is given, and can change much with that order. The plasma energy and colour can be far off if the moments are false.", "The lowest plasmon is taken as the first energy at which ε₁ rises through zero with an ε₂ under 2, or under 5 if that zero is sharp.", "The remaining notes are on the crystal's structure and ground state.", "r²SCAN puts the magnetic metals Cr, Fe and Co too low in energy beside many of their compounds, so one that has been made can seem unstable, most of all where that element is among its competing phases.", "r²SCAN can give a metal moments that are too large, or that the real one lacks, and can choose the wrong order."], "caution": "The crystal's structure or ground state is in some doubt; see the notes after the results.", "values": {"unscreened_plasma_energy_of_free_electrons_eV": 6.38, "least_unscreened_plasma_energy_over_polarisations_eV": 5.06, "polarisation_of_plasmon_and_onset": "across c", "lowest_plasmon_eV": null, "interband_onset_eV": null, "reflectance_percent": {"450 nm": 63, "550 nm": 69, "633 nm": 69, "650 nm": 69}, "permittivity_at_633_nm": {"ε1": -14, "ε2": 22}, "interband_ε2": {"0.5 eV": 75, "0.75 eV": 47, "1 eV": 34, "1.25 eV": 31, "1.5 eV": 29, "2 eV": 21, "3 eV": 11, "5 eV": 4.9}, "plasmonic_quality_−ε1/ε2_at_633_nm": 0.61, "colour_CIELAB": {"L*": 86, "a*": -2, "b*": 4, "C*": 4}, "sunlight_absorbed_by_an_opaque_piece_percent": 28, "daylight_through_a_10_nm_film_percent": 20, "width_of_hyperbolic_range_eV": 0.0, "absorption_of_a_small_sphere_in_water_um2_per_um3": {"400 to 700 nm": 15, "700 to 1350 nm": 3.7}, "mean_interband_ε2_from_800_to_2500_nm": 40}, "structure": {"cell": {"a": 2.46, "c": 18.629}, "sites": [["Co", "1a", 0, 0, 0], ["Ni", "2g", 0, 0, 0.2159], ["Ni", "2g", 0, 0, 0.4384], ["Ni", "2h", "1/3", "2/3", 0.1076], ["Cu", "2h", "1/3", "2/3", 0.3273]], "relaxed_in": "r²SCAN", "starting_structure": "a calculated one from the Alexandria database"}, "ground_state": {"method": "r²SCAN", "program": "dft", "energy_above_hull_meV_per_atom": 91, "magnetic_order": "ferromagnetic", "kind_of_order_is_decided_in_this_method": false}, "notes_on_the_results": {"notes": ["The free electrons' plasma energy is 6.38 eV (6.9 across c and 5.1 along c). The plasmon is given for light polarised across c, where the crystal conducts best. That polarisation's ε₁ first rises through zero at 9.84 eV, but with an ε₂ of 2.2 that is too damped to count as a plasmon. With such a loss a zero counts only if its width is under a fifth of its energy, and this one's width is more than that energy. That polarisation has no plasmon up to 24 eV.", "Up to 8 eV, the mean ε₂ of the transitions between bands has a local peak of 6.4 at 5.9 eV. For light polarised across c, the ε₂ of the transitions between bands is already over 1 at 0.3 eV, the lowest energy that is looked at, so no onset is given.", "At 633 nm, depending on the polarisation, it reflects 67% across c and 72% along c, a contrast of 5 points.", "The absorption of a small sphere of it in water has no strong, clear peak between 0.5 and 5 eV, but rises to 84 μm² per μm³ by 5 eV. The sphere's plasmon needs ε₁ near −3.5 and a small ε₂.", "The remaining notes are on the crystal's structure and ground state.", "The magnetic order is undecided, since the lowest states are too close to rank with confidence."]}, "run_times": {"this_property": ["r²SCAN single point with independent-particle optics (9 atoms, 1,600 k-points, 158 bands, k·p interpolation between the k-points, spin-polarised): 1.7 min on 16 vCPUs (AMD EPYC)."]}}